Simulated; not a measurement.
{"formula": "LaCuMgSe3", "space_group": "P2_1/m", "property": "electronic permittivity and Born charges", "method": {"name": "HSE06 perturbation theory, with the ions held, on the structure from r²SCAN", "program": "dft", "known_error": "In our tests of HSE06 on 19 crystals without moments, the electronic permittivity was typically 2% from the measured one, and at worst 35% too low."}, "notes": ["The indices and the reflectance, at normal incidence, hold well below the gap and above the vibrations, and the polarisability is by Clausius and Mossotti's relation. A single permittivity is a mean over directions, and the single index and the reflectance follow from the mean electronic permittivity. The principal indices are listed lowest first, and the birefringence is their spread.", "Tensors have x along a and y in the plane of a and b, and a Born tensor is that of the atom at its site's listed position, with a row for each direction of the field. An element's sites are numbered in the structure's order.", "The structure's stability wasn't tested in HSE06.", "The remaining notes are on the crystal's structure and ground state.", "r²SCAN puts Cu's and Ag's filled d levels too high, so such a compound's gap is typically 0.6 to 1.1 eV too narrow, and can close."], "caution": "Some of these results are doubtful; see the notes after them.", "values": {"electronic_permittivity": 7.08, "refractive_index": 2.66, "principal_refractive_indices": [2.534, 2.706, 2.736], "birefringence": 0.202, "reflectance_below_the_gap": 0.206, "electronic_polarisability_Å3_per_formula_unit": 22.1, "electronic_permittivity_tensor": [[6.67, 0, -0.4], [0, 7.48, 0], [-0.4, 0, 7.08]], "born_charges_e": [{"site": "La", "mean": 4.15, "tensor": [[3.75, 0, -0.8], [0, 4.73, 0], [-0.6, 0, 3.97]]}, {"site": "Cu", "mean": 0.65, "tensor": [[0.51, 0, 0.11], [0, 0.88, 0], [0.08, 0, 0.56]]}, {"site": "Mg", "mean": 2.58, "tensor": [[2.73, 0, 0.15], [0, 2.52, 0], [0.24, 0, 2.49]]}, {"site": "Se1", "mean": -2.52, "tensor": [[-2.33, 0, -0.18], [0, -2.62, 0], [-0.14, 0, -2.62]]}, {"site": "Se2", "mean": -2.62, "tensor": [[-3.17, 0, 0.5], [0, -2.93, 0], [0.29, 0, -1.76]]}, {"site": "Se3", "mean": -2.24, "tensor": [[-1.5, 0, 0.22], [0, -2.59, 0], [0.13, 0, -2.64]]}]}, "structure": {"cell": {"a": 8.068, "b": 4.011, "c": 8.76, "beta": 103.18}, "sites": [["La", "2e", 0.1872, 0.25, 0.2431], ["Cu", "2e", 0.0754, 0.25, 0.577], ["Mg", "2e", 0.6607, 0.25, 0.1537], ["Se", "2e", 0.1022, 0.25, 0.8629], ["Se", "2e", 0.5688, 0.25, 0.8414], ["Se", "2e", 0.7611, 0.25, 0.478]], "relaxed_in": "r²SCAN", "starting_structure": "a calculated one from the Alexandria database"}, "ground_state": {"method": "r²SCAN", "program": "dft", "energy_above_hull_meV_per_atom": 12, "magnetic_order": "none"}, "notes_on_the_results": {"notes": ["Those differ slightly, which adds to the error of any difference between the runs, and can by itself fail a check.", "The field's first k-mesh was too coarse, so HSE06's response is from a finer one.", "Where the gap without exact exchange is narrow or closed, as it is here, HSE06's electronic permittivity can be far off."]}, "run_times": {"this_property": ["HSE06 single point (12 atoms, 36 k-points): 66 s on 16 vCPUs (Intel Xeon).", "HSE06 DFPT permittivity and Born charges with their ground state (12 atoms, 36 k-points): 25 min on 32 vCPUs (Intel Xeon).", "r²SCAN DFPT permittivity and Born charges with their ground state (12 atoms, 36 k-points): 2.0 min on 16 vCPUs (Intel Xeon).", "r²SCAN DFPT permittivity and Born charges with their ground state (12 atoms, 80 k-points, further k-points of its own for the field's response): 89 s on 16 vCPUs (AMD EPYC).", "HSE06 DFPT permittivity and Born charges with their ground state (12 atoms, 120 k-points, further k-points of its own for the field's response): 8.4 min on 32 vCPUs (Intel Xeon).", "Together these used 19 vCPU-hours."]}}